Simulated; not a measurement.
{"formula": "NiPdSi2", "space_group": "P2_1/m", "property": "dilute substitutional solute", "of": {"solute": "Sr"}, "method": {"name": "r²SCAN supercell, relaxed in a fixed cell and corrected for its strain", "program": "dft", "known_error": "In pure non-magnetic metals, plain r²SCAN missed 22 measured heats of solution by 0.13 eV on average and up to 0.5, 32 changes of volume by 0.6 Å³ and up to 3.8, with transition metals' the worst, and 18 bindings with a vacancy by 0.07 eV and up to 0.2, and all three heats at saturation were 0.3 to 0.7 eV too high; no compound was checked."}, "notes": ["One atom of Sr took the place of one of Si or Pd or Ni in a supercell of 64 atoms that repeats every 10.4 Å, and the atoms were relaxed in the fixed cell. Each of four unlike sites was calculated.", "No site between the atoms was calculated. Each relaxation kept its starting symmetry, so a lower form with less would have been missed. Zero-point motion and the entropy of vibrations are left out.", "An element's sites are numbered in the order in which the structure lists them."], "caution": "The crystal's structure or ground state is in some doubt; see the notes after the results.", "values": {"replaces": "Si", "site": ["Si", "2e", 0.1587, 0.25, 0.9208], "heat_of_solution_from_its_element_eV": 1.79, "chemical_potential_of_the_replaced_atom_for_that_heat_from_its_element_eV": -0.09, "heat_of_solution_at_saturation_eV": 3.52, "change_of_volume_Å3_per_solute_atom": 17.2}, "structure": {"cell": {"a": 5.359, "b": 3.41, "c": 5.86, "beta": 90.45}, "sites": [["Ni", "2e", 0.0071, 0.25, 0.3098], ["Pd", "2e", 0.5031, 0.25, 0.1958], ["Si", "2e", 0.1587, 0.25, 0.9208], ["Si", "2e", 0.704, 0.25, 0.578]], "relaxed_in": "r²SCAN", "starting_structure": "an ordered model of a disordered alloy, made by putting other elements into a structure from the Materials Project or the Crystallography Open Database and relaxing it with the learned potential PET-OMat"}, "ground_state": {"method": "r²SCAN", "program": "dft", "energy_above_hull_meV_per_atom": 38, "magnetic_order": "none"}, "notes_on_the_results": {"notes": ["Its heat of solution on Si1 is 1.79 eV, counted from fcc Sr (space group Fm-3m, ferromagnetic in r²SCAN, unlike the real metal; the moments lower it by about 8 meV per atom). That is for the growth of the host that favours the solute most, with a chemical potential, counted from the element at 0 K, of −0.09 eV for Si, in equilibrium with solid NiPdSi (structure by analogy). It would be 1.89 eV on Si2, 2.39 eV on Pd and 2.86 eV on Ni, in the growth that favours each. At saturation the heat on Si1 is 3.52 eV, with chemical potentials, counted from the elements at 0 K, of −1.73 eV for Sr and −0.09 eV for Si, in equilibrium with solid NiSi₂ from the Materials Project, solid NiPdSi (structure by analogy) and solid SrPd₆Si₆ from the Materials Project. That heat depends on how stable solid NiPdSi really is, for which only a predicted structure was used. The higher that is, the less dissolves. The host lies 38 meV per atom above its competing phases, which set the chemical potentials. Its own atoms' are on average that much higher, and one element's may be several times that, which would shift the heats.", "Relaxing moves the nearest atoms: 3 Ni by 0.13 to 0.46 Å outwards; 3 Pd by 0.12 to 0.23 Å outwards; 2 Si by 0.20 Å outwards on average. By the cell's stress and the host's bulk modulus, each atom of Sr would swell the crystal by 17.2 Å³, or 129% of a mean atom's volume. For the fixed cell's strain, 0.13 eV has been taken off its energy there. For so large a misfit, larger cells changed the heats by up to 0.2 eV in our tests. No moment was put on the solute.", "The remaining notes are on the crystal's structure and ground state.", "Another structure of this formula, one from the Materials Project in space group Pmc2_1, lies 9 meV per atom below the crystal."]}, "run_times": {"this_property": ["Choice of a supercell: 2 s on 16 vCPUs (AMD EPYC).", "r²SCAN single point, 11 runs: from 14 s (8 atoms, 1,440 k-points) to 6.9 min (64 atoms, 180 k-points) on 16 vCPUs, summing to 29 min.", "r²SCAN relaxation in a fixed cell, 8 runs (64 atoms, 3×3×3 k-mesh): from 71 s (4 steps) to 3.3 min (10 steps) on 16 vCPUs (AMD EPYC), summing to 16 min.", "Together these used 12 vCPU-hours.", "Its runs, timed or not, include those on the perfect crystal, but not any shared ones behind its elements' energies and its competing phases."]}}